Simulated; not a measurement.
{"series": "A molecule breaks one of a surface atom's bonds (the etchant: HCl; the proton's relay: none; the surface: Ge(110), with one H on each top Ge atom; the site: 1; the atom's end groups at first: Cl; the kind of bond: one to the solid; the earlier steps' gas: HCl)", "what_changes": "the number of earlier steps on that atom, and where an atom has unlike bonds the one that breaks", "about": "These values are gathered from the members' own records, and the series may have further members that aren't given here. A pair of members is compared in the methods that have both. The methods disagree on it if two put it in opposite orders, each by more than any stated margin, and it's otherwise too close to tell if one is within that margin. Signs are counted likewise. A percentage is null where the mean size is within the margin. Agreement between methods doesn't show that they're right.", "quantities": [{"quantity": "the adsorption energy, in eV", "methods_and_checks": ["Plane-wave PAW DFT on slabs in VASP 6.6.1, with no zero-point terms. A learned potential proposed the structures, r²SCAN+rVV10 converged them, and any other method is a single point on those. Where 17 saddles from the same search were set against experiments, mostly for small molecules on silicon and metals, r²SCAN+rVV10's energy from the gas was off by 0.38 eV on average (70% of their mean size), and too low in 16. Against seven measured activation energies of eliminations from silanes, halodisilanes and germanes in the gas, r²SCAN+rVV10 with zero-point terms was off by 0.18 eV on average (8%), and missed our mark on the changes between like reactions (0.28 eV off, or about 100% of their mean size). On those molecules ωB97M-V (7%) and CCSD(T) (5%) met our marks. The highest step of one atom's removal didn't predict the measured activation energies of eight whole etches of Si and SiO₂, and missed our mark. Three of those, all by halogens or their atoms, had a stage for which no path to a stable product was found, and the other five were off by 0.8 eV on average (about 80%). These checks, and any counts of repeated searches, are from calculations in our DFT code, another code. The quickest 26 of 28 steps that were searched afresh in both codes had the same sort of outcome, though in one a search found only a part of the path. Their r²SCAN+rVV10 barriers and other energies differed by a mean 0.018 eV (under 2%), and by at most 0.05 eV but for two reaction energies (0.13 and 0.28 eV), whose searches probably found different products. The other 2 weren't compared. RPBE has no dispersion term, so can put a state that dispersion binds, as it does a large adsorbed molecule, far too high. The methods' agreement is therefore also counted without it. A value “on a cluster” is a hybrid's on the slab, corrected to the named method on a cluster that is cut from it, and so isn't independent of that hybrid's."], "members": [{"member": "0, (*Ge)(*GeH)₂GeCl, bond to *Ge (a back bond)", "r²SCAN+rVV10": -0.22, "HSE06-D3(BJ)": -0.23, "rev-vdW-DF2": -0.22, "RPBE": 0.02, "ωB97M-V on a cluster": -0.2}, {"member": "1, (*Ge)(*GeH)GeCl₂, bond to *Ge (a back bond)", "note": "Earlier steps pressed their atoms into a tight place, and the value includes the relief of any strain there.", "r²SCAN+rVV10": -0.3, "HSE06-D3(BJ)": -0.31, "rev-vdW-DF2": -0.29, "RPBE": -0.01, "ωB97M-V on a cluster": -0.27}, {"member": "1, (*Ge)(*GeH)GeCl₂, bond to *GeH (a chain bond)", "note": "Its own record lists a doubt. Its path starts with one bond already parted, for which no saddle was located. Earlier steps pressed their atoms into a tight place, and the value includes the relief of any strain there.", "r²SCAN+rVV10": -0.3, "HSE06-D3(BJ)": -0.31, "rev-vdW-DF2": -0.3, "RPBE": -0.01, "ωB97M-V on a cluster": -0.27}], "agreement": {"margin": 0.03, "all methods but RPBE and ωB97M-V on a cluster": {"on_each_member's_sign": {"agree": 3, "disagree": 0}, "on_each_pair's_order": {"agree": 2, "disagree": 0, "too_close_to_tell": 1}}, "all methods": {"on_each_member's_sign": {"agree": 0, "disagree": 0, "too_close_to_tell": 3}, "on_each_pair's_order": {"agree": 0, "disagree": 0, "too_close_to_tell": 3}}, "HSE06-D3(BJ) against r²SCAN+rVV10": {"on_each_member's_sign": {"agree": 3, "disagree": 0}, "on_each_pair's_order": {"agree": 2, "disagree": 0, "too_close_to_tell": 1}, "mean_difference": -0.01, "mean_absolute_difference_as_percent_of_the_mean_size": 3.7, "mean_absolute_difference_in_changes_between_members_as_percent_of_their_mean_size": 0.0}, "rev-vdW-DF2 against r²SCAN+rVV10": {"on_each_member's_sign": {"agree": 3, "disagree": 0}, "on_each_pair's_order": {"agree": 2, "disagree": 0, "too_close_to_tell": 1}, "mean_difference": 0.00333, "mean_absolute_difference_as_percent_of_the_mean_size": 1.2, "mean_absolute_difference_in_changes_between_members_as_percent_of_their_mean_size": 12.5}, "RPBE against r²SCAN+rVV10": {"on_each_member's_sign": {"agree": 0, "disagree": 0, "too_close_to_tell": 3}, "on_each_pair's_order": {"agree": 0, "disagree": 0, "too_close_to_tell": 3}, "mean_difference": 0.273, "mean_absolute_difference_as_percent_of_the_mean_size": 100.0, "mean_absolute_difference_in_changes_between_members_as_percent_of_their_mean_size": 62.5}, "ωB97M-V on a cluster against r²SCAN+rVV10": {"on_each_member's_sign": {"agree": 3, "disagree": 0}, "on_each_pair's_order": {"agree": 2, "disagree": 0, "too_close_to_tell": 1}, "mean_difference": 0.0267, "mean_absolute_difference_as_percent_of_the_mean_size": 9.8, "mean_absolute_difference_in_changes_between_members_as_percent_of_their_mean_size": 12.5}}}, {"quantity": "the reaction energy, in eV", "methods_and_checks": [{"for": ["0, (*Ge)(*GeH)₂GeCl, bond to *Ge (a back bond)", "1, (*Ge)(*GeH)GeCl₂, bond to *Ge (a back bond)", "1, (*Ge)(*GeH)GeCl₂, bond to *GeH (a chain bond)"], "about": "Plane-wave PAW DFT on slabs in VASP 6.6.1, with no zero-point terms. A learned potential proposed the structures, r²SCAN+rVV10 converged them, and any other method is a single point on those. Where 17 saddles from the same search were set against experiments, mostly for small molecules on silicon and metals, r²SCAN+rVV10's energy from the gas was off by 0.38 eV on average (70% of their mean size), and too low in 16. Against seven measured activation energies of eliminations from silanes, halodisilanes and germanes in the gas, r²SCAN+rVV10 with zero-point terms was off by 0.18 eV on average (8%), and missed our mark on the changes between like reactions (0.28 eV off, or about 100% of their mean size). On those molecules ωB97M-V (7%) and CCSD(T) (5%) met our marks. The highest step of one atom's removal didn't predict the measured activation energies of eight whole etches of Si and SiO₂, and missed our mark. Three of those, all by halogens or their atoms, had a stage for which no path to a stable product was found, and the other five were off by 0.8 eV on average (about 80%). These checks, and any counts of repeated searches, are from calculations in our DFT code, another code. The quickest 26 of 28 steps that were searched afresh in both codes had the same sort of outcome, though in one a search found only a part of the path. Their r²SCAN+rVV10 barriers and other energies differed by a mean 0.018 eV (under 2%), and by at most 0.05 eV but for two reaction energies (0.13 and 0.28 eV), whose searches probably found different products. The other 2 weren't compared. RPBE has no dispersion term, so can put a state that dispersion binds, as it does a large adsorbed molecule, far too high. The methods' agreement is therefore also counted without it. A value “on a cluster” is a hybrid's on the slab, corrected to the named method on a cluster that is cut from it, and so isn't independent of that hybrid's."}, {"for": ["0, (*Ge)(*GeH)₂GeCl, bond to *GeH (a chain bond)"], "about": "Plane-wave PAW DFT on slabs in VASP 6.6.1, with no zero-point terms. A learned potential proposed the structures, r²SCAN+rVV10 converged them, and any other method is a single point on those. Where 17 saddles from the same search were set against experiments, mostly for small molecules on silicon and metals, r²SCAN+rVV10's energy from the gas was off by 0.38 eV on average (70% of their mean size), and too low in 16. Against seven measured activation energies of eliminations from silanes, halodisilanes and germanes in the gas, r²SCAN+rVV10 with zero-point terms was off by 0.18 eV on average (8%), and missed our mark on the changes between like reactions (0.28 eV off, or about 100% of their mean size). On those molecules ωB97M-V (7%) and CCSD(T) (5%) met our marks. The highest step of one atom's removal didn't predict the measured activation energies of eight whole etches of Si and SiO₂, and missed our mark. Three of those, all by halogens or their atoms, had a stage for which no path to a stable product was found, and the other five were off by 0.8 eV on average (about 80%). These checks, and any counts of repeated searches, are from calculations in our DFT code, another code. The quickest 26 of 28 steps that were searched afresh in both codes had the same sort of outcome, though in one a search found only a part of the path. Their r²SCAN+rVV10 barriers and other energies differed by a mean 0.018 eV (under 2%), and by at most 0.05 eV but for two reaction energies (0.13 and 0.28 eV), whose searches probably found different products. The other 2 weren't compared. RPBE has no dispersion term, so can put a state that dispersion binds, as it does a large adsorbed molecule, far too high. The methods' agreement is therefore also counted without it."}], "members": [{"member": "0, (*Ge)(*GeH)₂GeCl, bond to *Ge (a back bond)", "r²SCAN+rVV10": -0.1, "HSE06-D3(BJ)": -0.02, "rev-vdW-DF2": -0.11, "RPBE": 0.17, "ωB97M-V on a cluster": -0.07}, {"member": "0, (*Ge)(*GeH)₂GeCl, bond to *GeH (a chain bond)", "r²SCAN+rVV10": 1.01, "HSE06-D3(BJ)": 1.02, "rev-vdW-DF2": 1.02, "RPBE": 1.66}, {"member": "1, (*Ge)(*GeH)GeCl₂, bond to *Ge (a back bond)", "note": "Earlier steps pressed their atoms into a tight place, and the value includes the relief of any strain there.", "r²SCAN+rVV10": -1.21, "HSE06-D3(BJ)": -1.08, "rev-vdW-DF2": -1.14, "RPBE": -1.22, "ωB97M-V on a cluster": -1.24}, {"member": "1, (*Ge)(*GeH)GeCl₂, bond to *GeH (a chain bond)", "note": "Its own record lists a doubt. Earlier steps pressed their atoms into a tight place, and the value includes the relief of any strain there. It's to the lowest product found.", "r²SCAN+rVV10": 0.66, "HSE06-D3(BJ)": 0.72, "rev-vdW-DF2": 0.66, "RPBE": 1.16}], "agreement": {"margin": 0.03, "all methods but RPBE and ωB97M-V on a cluster": {"on_each_member's_sign": {"agree": 3, "disagree": 0, "too_close_to_tell": 1}, "on_each_pair's_order": {"agree": 6, "disagree": 0}}, "all methods": {"on_each_member's_sign": {"agree": 3, "disagree": 1}, "on_each_pair's_order": {"agree": 6, "disagree": 0}}, "HSE06-D3(BJ) against r²SCAN+rVV10": {"on_each_member's_sign": {"agree": 3, "disagree": 0, "too_close_to_tell": 1}, "on_each_pair's_order": {"agree": 6, "disagree": 0}, "mean_difference": 0.07, "mean_absolute_difference_as_percent_of_the_mean_size": 9.4, "mean_absolute_difference_in_changes_between_members_as_percent_of_their_mean_size": 5.1}, "rev-vdW-DF2 against r²SCAN+rVV10": {"on_each_member's_sign": {"agree": 4, "disagree": 0}, "on_each_pair's_order": {"agree": 6, "disagree": 0}, "mean_difference": 0.0175, "mean_absolute_difference_as_percent_of_the_mean_size": 3.0, "mean_absolute_difference_in_changes_between_members_as_percent_of_their_mean_size": 3.4}, "RPBE against r²SCAN+rVV10": {"on_each_member's_sign": {"agree": 3, "disagree": 1}, "on_each_pair's_order": {"agree": 6, "disagree": 0}, "mean_difference": 0.352, "mean_absolute_difference_as_percent_of_the_mean_size": 48.0, "mean_absolute_difference_in_changes_between_members_as_percent_of_their_mean_size": 29.8}, "ωB97M-V on a cluster against r²SCAN+rVV10": {"on_each_member's_sign": {"agree": 2, "disagree": 0}, "on_each_pair's_order": {"agree": 1, "disagree": 0}, "mean_difference": 0.0, "mean_absolute_difference_as_percent_of_the_mean_size": 4.6, "mean_absolute_difference_in_changes_between_members_as_percent_of_their_mean_size": 5.4}}}]}